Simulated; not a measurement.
{"formula": "Zn4TeSe3", "space_group": "P-43m", "property": "electric field gradients and quadrupole couplings", "method": {"name": "r²SCAN+rVV10", "program": "dft", "known_error": "In our tests on 74 crystals, 83 quadrupole couplings of various elements lay typically 10% from the measured ones, and within 25% four times in five, though small ones can be far off."}, "notes": ["The gradients are for atoms at rest. Vzz is the tensor's principal value of largest size. A coupling is the size of eQVzz/h, for the isotope's tabulated quadrupole moment Q (Stone, IAEA, INDC(NDS)-0833, 2021).", "Spin–orbit coupling is left out, which can move the gradients at and beside Te. In our tests it moved some heavy elements' by next to nothing, and Bi's in Bi₂Se₃ by over half.", "The remaining notes are on the crystal's structure and ground state.", "The gap in r²SCAN+rVV10 is typically 20 to 30% too narrow, by our tests.", "With spin–orbit coupling a gap in r²SCAN+rVV10 is usually too narrow, so it needn't be nearer the real one than the gap without."], "structure": {"cell": {"a": 5.754}, "sites": [["Zn", "4e", 0.2591, 0.2591, 0.2591], ["Te", "1a", 0, 0, 0], ["Se", "3c", 0, 0.5, 0.5]], "relaxed_in": "r²SCAN+rVV10", "starting_structure": "an ordered model of a disordered alloy, made by putting other elements into a structure from the Materials Project or the Crystallography Open Database and relaxing it with the learned potential PET-OMat"}, "values": {"sites": {"Zn": {"Vzz_1e21_V_per_m2": -0.048, "asymmetry": 0.0, "Vzz_axis": "along ⟨111⟩ (towards a neighbouring Te)", "isotope": "67Zn", "quadrupole_coupling_size_MHz": 0.14, "highest_NQR_line_MHz": 0.042}, "Te": {"Vzz_1e21_V_per_m2": 0.0}, "Se": {"Vzz_1e21_V_per_m2": 4.72, "asymmetry": 0.0}}}, "ground_state": {"method": "r²SCAN+rVV10", "program": "dft", "energy_above_hull_meV_per_atom": 20, "magnetic_order": "none"}, "notes_on_the_results": {"notes": ["Among the atoms of Zn, Vzz lies along 4 different directions."]}, "run_times": {"this_property": ["r²SCAN+rVV10 single point with electric field gradients (8 atoms, 256 k-points): 7 s on 4 vCPUs (AMD EPYC)."]}}